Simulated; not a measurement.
{"formula": "EuRuOsP2", "space_group": "I-4m2", "property": "plasma frequency and Fermi velocity", "method": {"name": "r²SCAN", "program": "The DFT code and BoltzTraP2 26.3.1", "known_error": "In our tests on 28 metals, its plasma frequencies missed the measured ones by 13% in the median and were mostly too high, most of all in the magnets Fe and FeSn, at 1.7 and 2.6 times the measured."}, "notes": ["BoltzTraP2 interpolated the bands from 210 irreducible k-points. The sums over the Fermi surface are at 300 K, without spin–orbit coupling. The plasma frequency is Drude's, unscreened. All electrons are taken to have one mean free path λ, which isn't calculated. Correlations that make electrons heavier are left out.", "These are the figures of the magnetic order that is given, and can change much with that order.", "The remaining notes are on the crystal's structure and ground state.", "r²SCAN puts Eu's filled 4f levels too high, which narrows the gap of a compound of divalent Eu or closes it, and its volume can be 5% too small.", "r²SCAN can choose the wrong magnetic order in a metal."], "structure": {"cell": {"a": 4.039, "c": 10.763}, "sites": [["Eu", "2a", 0, 0, 0], ["Ru", "2c", 0, 0.5, 0.25], ["Os", "2d", 0, 0.5, 0.75], ["P", "4e", 0, 0, 0.3558]], "relaxed_in": "r²SCAN", "starting_structure": "a calculated one from the Open Quantum Materials Database"}, "values": {"plasma_frequency_eV": 3.62, "rms_fermi_velocity_1e5_m_per_s": 4.48, "resistivity_times_mean_free_path_1e-16_ohm_m2": 17.9, "lowest_plasma_frequency_eV": 3.53, "highest_plasma_frequency_eV": 3.8, "resistivity_times_mean_free_path_along_best_axis_1e-16_ohm_m2": 16.0, "resistivity_times_mean_free_path_along_worst_axis_1e-16_ohm_m2": 19.1, "spin_polarisation_of_current_percent": -15}, "ground_state": {"method": "r²SCAN", "program": "dft", "energy_above_hull_meV_per_atom": 0, "magnetic_order": "ferromagnetic"}, "notes_on_the_results": {"notes": ["The plasma frequency is 3.53 eV in the ab plane and 3.80 along c, with a root mean square of 3.62.", "The resistivity times λ is 19.1 × 10⁻¹⁶ Ω m² in the ab plane and 16.0 along c, with a harmonic mean of 17.9.", "The mean plasma frequency is 2.36 eV for the majority spin and 2.75 eV for the minority spin, which add in squares. In these sums the two spins have 0.29 and 0.15 states per eV and atom, with root-mean-square velocities of 3.57 and 5.89 × 10⁵ m/s. With one relaxation time, the current's spin polarisation is 15%, in favour of the minority spin."]}, "run_times": {"this_property": ["r²SCAN single point with band energies (5 atoms, 972 k-points, bands at 89 k-points, spin-polarised): 16 s on 4 vCPUs (AMD EPYC).", "r²SCAN single point with band energies, 2 runs (5 atoms, 972 k-points, spin-polarised): 9 s (bands at 210 k-points) and 12 s (bands at 320 k-points) on 16 vCPUs (AMD EPYC).", "BoltzTraP2, band interpolation and Boltzmann transport, 2 runs (5 atoms, 15 bands): 10 s (89 irreducible k-points) and 13 s (210 irreducible k-points) on 4 vCPUs.", "Together these used 8.2 vCPU-minutes."]}}